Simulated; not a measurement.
{"what": "The passage of one Mo atom through monolayer 1T-TiS₂ with one S vacancy in the upper face.", "series": ["Metals through monolayer 1T-TiS₂ with one S vacancy in the upper face (the metal changes)", "Mo through openings in monolayer 1T-TiS₂ (the opening changes)", "Mo through sheets with one chalcogen vacancy in the upper face (the sheet changes)"], "method": "Plane-wave PAW DFT in our DFT code, with a smooth cutoff about 450 eV, Gaussian smearing of 0.05 eV, a dipole correction and a search for lower electronic states at each minimum and top. Structures, and every value that names no other method, are from r²SCAN+rVV10 on a shifted 2×2 k-mesh, at its own lattice constant. The values of HSE06+rVV10, rev-vdW-DF2, RPBE are single points at those structures, and not their own minima or saddles. HSE06's rVV10 has our DFT code's own fitted damping. RPBE has no dispersion. Each value under energies includes the change that r²SCAN+rVV10 gave on a shifted 4×4 k-mesh. The periodic cell is neutral, with one guest, and the sheet free-standing, with no substrate, metal film or field. Energies are static, with no zero-point or thermal terms, and with collinear spin and no spin–orbit coupling.", "search": "The learned potential PET-MAD-S 1.6 proposed the structures: it dropped the atom on up to ten spots of each face (or of one, where they're alike) and put it at 16 random places in the sheet, all within 2.6 Å of the defect's middle, and relaxed 10 ways through, of which 3 had their minima relaxed in DFT. The minima and tops given here were then relaxed in r²SCAN+rVV10, with every atom free and the cell fixed, the tops by a climbing elastic band. The atom was also dropped into the widest channel in r²SCAN+rVV10 itself. The path is the lowest over all those hops, which may be joined through copies by symmetry. Hops that looked far lower than the highest weren't climbed. No search was made for a path on which one of the sheet's atoms goes on in the guest's place, so a lower route may exist. Bands were split at their relaxed dips, which then count as stops.", "lab_check": "The barriers are unchecked, as we found no measured one for a metal's passage through a known opening. Against related measurements, mostly on supported sheets or bulk crystals, r²SCAN+rVV10 missed two of our marks. Taking a top under the free atom's energy plus 0.3 eV as passable, it gave 4 of 5 reported outcomes (3 of them inferred with DFT's help), but not the only one that was blocked, Au at bilayer silica. For K on graphene it gave a binding 46% (0.46 eV) stronger, and a height just over 7% lower, than those on graphite, against marks of 25% and 7%. It met our marks on 6 bond lengths in graphene's holes (1.2% off on average; 4 are EXAFS fits of N-doped carbon powders) and on adatoms' sites and magnetism (5 of 6 right, but not Co's site).", "known_errors": "The search can miss a lower path or minimum. A second one, with other random starts and twice the effort, moved 5 of 58 random cases' barriers by over 0.1 eV: one down by 0.4 eV (53%), and four up by 8 to 14%. Another learned potential led DFT to a barrier over 0.1 eV lower in 2 of 27 (by 4 to 5%), and to such a deeper minimum in 1 of 28 (by 7% of its binding). Cells about twice as large moved 10 barriers by 0.05 eV on average (1.5% of their mean, but 45% of the smallest), and their binding energies by up to 7%, though the cases that depend most on the k-mesh weren't among them. In 4 cases VASP, on the same structures, differed by up to 0.02 eV in the barrier (at most 8%) and up to 0.13 eV in the binding energy (29% of that one).", "definitions": "A minimum counts if the guest has pulled none of the sheet's atoms from its place and lies within 3.4 Å of the defect's axis, or else only where no other was found. A landing is the lowest such one that an atom dropped from that side relaxed into, which can lie within the sheet, or at which the proposed paths stopped at over 1.9 Å from the middle on that side, if the way from there has the same top. A barrier is the path's top over that landing, so it leaves out the energy to get away again afterwards. The binding energy is the free atom's and the empty sheet's, less that of the deepest minimum that counts, which needn't lie on the path. A height is over the sheet's middle plane, as that lies about the atom. The solid metal is bcc Mo. Where the atom slides on from such a landing, over humps of under 0.1 eV, to a minimum that still lies over 0.2 Å on its side, that is the landing instead.", "empty_sheet": {"cell": "Ti16S31", "unstrained_lattice_constant_A": 3.411, "faces_are_alike": false, "widest_straight_channel_radius_to_the_nuclei_A": 1.9, "cell_moment_muB": {"r²SCAN+rVV10": 1.98, "HSE06+rVV10": 2.0, "rev-vdW-DF2": 1.12, "RPBE": 1.4}, "work_function_of_the_upper_face_eV": 5.68, "about": "This is the lowest form that was found from starts near the plain cut. One whose atoms have hopped to other sites could be lower.", "largest_move_as_the_opening_relaxed_A": 0.4}, "free_atom_moment_muB": {"r²SCAN+rVV10": 6.0, "HSE06+rVV10": 6.0, "rev-vdW-DF2": 6.0, "RPBE": 6.0}, "outcome": "From above the atom can stop at a height of 1.8 Å, but a way that never rises more than 0.1 eV above that leads on to a minimum that is 0.87 eV lower, in r²SCAN+rVV10 on the coarser k-mesh. So that minimum is taken as the landing. In r²SCAN+rVV10 the cell's moment is 2 μB at the upper landing and 0 at the top, so the barrier assumes that the spin changes freely on the way.", "energies": {"barrier_from_above_eV": {"r²SCAN+rVV10": 1.44, "HSE06+rVV10": 1.44, "rev-vdW-DF2": 1.42, "RPBE": 1.46}, "barrier_from_below_eV": {"r²SCAN+rVV10": 1.21, "HSE06+rVV10": 0.85, "rev-vdW-DF2": 1.27, "RPBE": 1.27}, "binding_energy_eV": {"r²SCAN+rVV10": 4.01, "HSE06+rVV10": 4.01, "rev-vdW-DF2": 4.95, "RPBE": 3.95}, "top_over_the_free_atom_eV": {"r²SCAN+rVV10": -2.43, "HSE06+rVV10": -2.36, "rev-vdW-DF2": -3.41, "RPBE": -2.36}, "top_over_the_deepest_minimum_eV": {"r²SCAN+rVV10": 1.57, "HSE06+rVV10": 1.65, "rev-vdW-DF2": 1.54, "RPBE": 1.59}, "deepest_minimum_over_the_solid_metal_eV": {"r²SCAN+rVV10": 1.99}, "top_over_the_solid_metal_eV": {"r²SCAN+rVV10": 3.56}, "deepest_minimum_over_an_adatom_on_the_perfect_sheet_eV": {"r²SCAN+rVV10": 0.02, "HSE06+rVV10": -0.14, "rev-vdW-DF2": 0.06, "RPBE": 0.03}, "top_over_an_adatom_on_the_perfect_sheet_eV": {"r²SCAN+rVV10": 1.6, "HSE06+rVV10": 1.52, "rev-vdW-DF2": 1.6, "RPBE": 1.62}}, "agreement": {"barrier_from_above": "The 4 functionals span 0.04 eV (3% of r²SCAN+rVV10's value), and agree on the sign.", "binding_energy": "The 4 functionals span 1.00 eV (25% of r²SCAN+rVV10's value), and agree on the sign.", "top_over_the_free_atom": "The 4 functionals span 1.05 eV (43% of r²SCAN+rVV10's value), and agree on the sign."}, "rates": {"about": "log₁₀ of the passages a second of an atom at the upper landing, by Arrhenius's law with an assumed, and not calculated, attempt frequency of 10¹³ per second. It leaves out getting away on the far side, and the atom's leaving by easier ways.", "at_100_C": {"r²SCAN+rVV10": -6.4, "HSE06+rVV10": -6.4, "rev-vdW-DF2": -6.2, "RPBE": -6.7, "spread_in_decades": 0.5}, "at_400_C": {"r²SCAN+rVV10": 2.2, "HSE06+rVV10": 2.2, "rev-vdW-DF2": 2.4, "RPBE": 2.1, "spread_in_decades": 0.3}}, "landing_from_above": {"height_A": 1.19, "nearest_neighbours_A": {"S": [2.28, 2.39, 2.47, 2.59], "Ti": [2.55, 2.76, 3.13]}, "guest_hirshfeld_moment_muB": 0.41, "guest_bader_charge_e": 0.83, "sheet_bonds_opened": ["S–Ti from 2.39 to 3.93 Å"], "largest_move_of_a_sheet_atom_A": 0.85, "cell_moment_muB": {"r²SCAN+rVV10": 2.0, "HSE06+rVV10": 2.0, "rev-vdW-DF2": 1.62, "RPBE": 1.91}, "work_function_of_the_upper_face_eV": 5.5}, "landing_from_below": {"height_A": -1.85, "nearest_neighbours_A": {"S": [2.26, 2.26, 2.26], "Ti": [2.73, 2.73, 2.74]}, "guest_hirshfeld_moment_muB": 0.12, "guest_bader_charge_e": 0.61, "largest_move_of_a_sheet_atom_A": 0.41, "cell_moment_muB": {"r²SCAN+rVV10": 1.18, "HSE06+rVV10": 2.0, "rev-vdW-DF2": 0.0, "RPBE": 0.36}, "about_the_moments": "On the finer k-mesh r²SCAN+rVV10 gives the cell 1.72 μB, so these moments, and the splitting of any levels, come partly from the coarser one.", "work_function_of_the_upper_face_eV": 5.64}, "deepest_minimum": {"height_A": 1.17, "nearest_neighbours_A": {"S": [2.31, 2.35, 2.39, 2.5, 2.68], "Ti": [2.54, 2.74, 2.85]}, "guest_hirshfeld_moment_muB": 0.0, "guest_bader_charge_e": 0.94, "sheet_bonds_opened": ["S–Ti from 2.39 to 3.98 Å", "S–Ti from 2.42 to 4.07 Å", "S–Ti from 2.47 to 3.08 Å"], "largest_move_of_a_sheet_atom_A": 3.17, "cell_moment_muB": {"r²SCAN+rVV10": 2.0, "HSE06+rVV10": 2.0, "rev-vdW-DF2": 1.94, "RPBE": 1.99}, "work_function_of_the_upper_face_eV": 5.53}, "top_of_the_path": {"height_A": -1.01, "nearest_neighbours_A": {"S": [2.19, 2.39, 2.46], "Ti": [2.62, 2.64, 3.15]}, "guest_hirshfeld_moment_muB": 0.91, "guest_bader_charge_e": 0.74, "sheet_bonds_opened": ["S–Ti from 2.41 to 3.70 Å", "S–Ti from 2.41 to 3.92 Å"], "largest_move_of_a_sheet_atom_A": 1.39, "cell_moment_muB": {"r²SCAN+rVV10": 0.0, "HSE06+rVV10": 0.0, "rev-vdW-DF2": 0.14, "RPBE": 0.02}, "work_function_of_the_upper_face_eV": 5.63, "energy_of_bending_the_sheet_alone_eV": 3.21}, "path": {"about": "From above to below, in r²SCAN+rVV10, without the finer mesh. Energies count from the landing from above, and the images' include the smearing's entropy.", "steps": [{"minimum_eV": 0.0, "height_A": 1.19, "nearest_neighbours_A": {"S": [2.28, 2.39, 2.47, 2.59], "Ti": [2.55, 2.76, 3.13]}}, {"hop": "climbed", "top_eV": 0.74, "images_height_A": [1.19, 1.17, 0.97, 1.05, 1.1, 1.17], "images_eV": [0.0, 0.25, 0.74, 0.67, 0.3, -0.12], "images_cell_moment_muB": [2.0, 2.0, 2.0, 2.0, 2.0, 2.0]}, {"minimum_eV": -0.12, "height_A": 1.17, "nearest_neighbours_A": {"S": [2.31, 2.35, 2.39, 2.5, 2.68], "Ti": [2.54, 2.74, 2.85]}}, {"hop": "climbed", "top_eV": 1.18, "images_height_A": [1.17, 1.12, 1.08, 0.9, 0.9, 0.67, 0.05, -0.11, -0.17], "images_eV": [-0.12, 0.08, 0.6, 0.71, 1.08, 1.18, 1.13, 1.07, 1.06], "images_cell_moment_muB": [2.0, 2.0, 2.0, 2.0, 2.0, 2.0, 1.2, 2.0, 2.0]}, {"minimum_eV": 1.07, "height_A": -0.17, "nearest_neighbours_A": {"S": [2.18, 2.5, 2.51, 2.52, 2.52], "Ti": [2.67, 2.69, 2.73]}}, {"hop": "climbed", "top_eV": 1.23, "images_height_A": [-0.17, -0.38, -0.89, -1.1, -1.49, -1.93], "images_eV": [1.06, 1.23, 0.88, 0.75, 0.48, 0.43], "images_cell_moment_muB": [2.0, 4.0, 2.0, 2.0, 2.0, 2.0]}, {"minimum_eV": 0.43, "height_A": -1.93, "nearest_neighbours_A": {"S": [2.1, 2.28, 2.34, 2.37], "Ti": [2.83, 2.97, 3.13]}}, {"hop": "climbed", "top_eV": 1.45, "images_height_A": [-1.93, -1.51, -1.11, -0.91, -1.01, -1.45, -1.68, -1.85], "images_eV": [0.43, 0.46, 0.73, 0.87, 1.44, 0.79, 0.62, 0.23], "images_cell_moment_muB": [2.0, 2.0, 2.0, 2.0, 0.0, 0.0, 1.7, 1.3]}, {"minimum_eV": 0.23, "height_A": -1.85, "nearest_neighbours_A": {"S": [2.26, 2.26, 2.26], "Ti": [2.73, 2.73, 2.74]}}], "crosses_this_far_from_the_axis_A": 1.5, "higher_paths_tops_eV": [1.62]}, "structures": {"about": "Cartesian positions in Å, from r²SCAN+rVV10, of the guest and of 24 of the sheet's atoms about its way.", "cell": [[13.645, 0.0, 0.0], [-6.822, 11.817, 0.0], [0.0, 0.0, 17.0]], "empty": ["Ti -1.99 1.11 -0.25", "S -1.68 -0.97 -1.39", "Ti -3.43 4.00 0.07", "S -1.72 2.87 1.35", "S -3.55 2.06 -1.51", "Ti -0.02 -2.27 -0.25", "S 1.62 -2.92 1.35", "S 0.01 -4.10 -1.51", "Ti 2.00 1.15 -0.21", "S 3.35 0.04 1.37", "S 1.65 -0.95 -1.35", "Ti 0.01 3.92 -0.02", "S 1.71 2.89 1.37", "S 0.00 1.90 -1.35", "S -1.72 4.93 -1.38", "Ti 3.41 -1.94 -0.01", "Ti 5.22 0.99 0.05", "Ti 3.46 4.02 0.05", "S 3.56 2.05 -1.51", "S 1.72 4.94 -1.39", "Ti -5.21 0.97 0.05", "S -3.34 0.03 1.36", "Ti -3.42 -1.97 0.00", "S -1.64 -2.91 1.36"], "landing_from_above": ["Mo -0.86 1.54 1.05", "Ti -2.15 0.78 -1.00", "S -1.65 -1.32 -1.82", "Ti -3.35 3.91 0.06", "S -1.79 3.47 1.83", "S -3.72 2.26 -1.69", "Ti 0.01 -2.34 -0.39", "S 1.61 -2.88 1.30", "S 0.01 -4.22 -1.53", "Ti 1.98 1.05 -0.17", "S 3.36 -0.03 1.40", "S 1.69 -0.96 -1.43", "Ti -0.10 4.04 0.16", "S 1.44 2.64 1.53", "S -0.08 1.89 -1.19", "S -1.70 4.93 -1.32", "Ti 3.41 -1.95 -0.02", "Ti 5.20 0.98 0.10", "Ti 3.45 3.99 0.14", "S 3.53 2.06 -1.42", "S 1.70 4.90 -1.25", "Ti -5.22 1.09 -0.02", "S -2.94 0.22 1.10", "Ti -3.39 -2.14 -0.14", "S -1.60 -2.86 1.26"], "landing_from_below": ["Mo 0.00 0.00 -2.00", "Ti -1.85 1.07 -0.30", "S -1.92 -1.11 -1.60", "Ti -3.42 3.98 0.06", "S -1.69 2.82 1.33", "S -3.51 2.03 -1.52", "Ti 0.00 -2.13 -0.30", "S 1.60 -2.88 1.33", "S 0.00 -4.05 -1.52", "Ti 1.85 1.07 -0.29", "S 3.29 0.05 1.33", "S 1.93 -1.11 -1.60", "Ti 0.00 4.01 0.09", "S 1.69 2.83 1.34", "S 0.00 2.22 -1.60", "S -1.72 4.98 -1.35", "Ti 3.48 -2.01 0.09", "Ti 5.16 0.97 0.06", "Ti 3.42 3.98 0.07", "S 3.50 2.03 -1.52", "S 1.72 4.98 -1.35", "Ti -5.16 0.97 0.06", "S -3.30 0.05 1.33", "Ti -3.48 -2.01 0.08", "S -1.60 -2.88 1.33"], "deepest_minimum": ["Mo -0.91 1.58 1.05", "Ti -2.07 0.80 -1.07", "S -1.48 -1.31 -1.76", "Ti -3.31 3.88 -0.01", "S -1.88 3.53 1.83", "S -3.65 2.24 -1.82", "Ti -0.18 -2.24 0.03", "S 1.78 -2.95 1.24", "S 0.05 -4.02 -1.48", "Ti 1.82 1.11 0.42", "S 3.58 -0.10 1.50", "S 0.33 -0.37 1.47", "Ti -0.13 4.01 0.06", "S 1.33 2.89 1.71", "S 0.08 1.82 -1.11", "S -1.70 4.91 -1.47", "Ti 3.78 -2.12 0.19", "Ti 5.10 0.98 0.02", "Ti 3.57 4.01 -0.07", "S 3.34 1.87 -1.29", "S 1.69 4.82 -1.38", "Ti -5.22 1.08 -0.19", "S -3.02 0.24 0.97", "Ti -3.40 -2.11 -0.25", "S -1.79 -3.03 1.37"], "top_of_the_path": ["Mo 0.06 0.90 -1.21", "Ti -2.17 1.16 0.19", "S -1.60 -0.82 -1.16", "Ti -3.51 4.03 0.07", "S -1.65 3.08 1.30", "S -3.57 2.01 -1.35", "Ti 0.02 -2.29 -0.08", "S 1.66 -2.92 1.46", "S -0.02 -4.05 -1.43", "Ti 2.45 0.87 -0.15", "S 3.56 -0.09 1.57", "S 1.64 -0.98 -1.35", "Ti -0.12 3.95 -0.49", "S 1.45 2.66 0.84", "S -0.12 2.64 -2.51", "S -1.95 5.04 -1.54", "Ti 3.54 -2.09 0.18", "Ti 5.36 0.97 0.13", "Ti 3.42 3.92 -0.15", "S 3.75 1.99 -1.59", "S 1.79 5.01 -1.57", "Ti -5.24 1.01 0.19", "S -3.49 -0.05 1.63", "Ti -3.45 -1.97 0.14", "S -1.65 -2.96 1.45"]}, "run_times": ["relaxation with r²SCAN+rVV10 in our DFT code (3 atoms): 6 s on 8 vCPUs (AMD EPYC).", "starting structures, relaxed by the learned potential PET-MAD-S 1.6 (47 atoms): 35 s on 4 vCPUs (AMD EPYC).", "r²SCAN+rVV10 relaxations in our DFT code, with searches for lower electronic states, 32 runs (47 to 48 atoms): 149 to 1,489 s each on 16 vCPUs (AMD EPYC).", "a search for resting places and paths, by the learned potential PET-MAD-S 1.6 (48 atoms): 666 s on 8 vCPUs (AMD EPYC).", "r²SCAN+rVV10 climbing elastic band in our DFT code, with a search for lower electronic states at its top, 15 runs (48 atoms): 822 to 2,417 s each on 16 vCPUs (AMD EPYC, Intel Xeon).", "single points in our DFT code, with searches for lower electronic states, by r²SCAN+rVV10, rev-vdW-DF2, RPBE, 6 runs (1 to 48 atoms): 29 to 1,562 s each on 16 vCPUs (AMD EPYC, Intel Xeon 6975P-C).", "HSE06+rVV10 single point in our DFT code, started from r²SCAN+rVV10's, with searches for lower electronic states, 3 runs (48 atoms): 56 to 84 s each on one H100.", "HSE06+rVV10 single point in our DFT code, started from r²SCAN+rVV10's, with searches for lower electronic states, 3 runs (1 to 48 atoms): 16 to 87 s each on one H200.", "single points in our DFT code, with searches for lower electronic states, by r²SCAN+rVV10 (47 atoms): 216 s on 16 vCPUs (Intel Xeon 6975P-C).", "r²SCAN+rVV10 relaxation of the solid metal in our DFT code (1 atoms): 9 s on 8 vCPUs (AMD EPYC)."]}